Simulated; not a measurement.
{"formula": "CdSc2S4", "space_group": "Fd-3m", "property": "an insulator's band gap by Slater's half-occupation idea, a semilocal stand-in for GW", "method": {"name": "the DFT-1/2 method, starting from the crystal as relaxed in r²SCAN", "program": "VASP 6.6.1; Quantum ESPRESSO 7.5 for the free atoms' tabulated potentials", "run_in": "PBEsol-1/2", "in_general": "Ferreira, Marques and Teles's method (2008) adds to PBEsol the change in an atom's potential on losing half an electron, cut off to give the widest gap. It is self-consistent, without spin–orbit coupling. Against Tran and Blaha's measured gaps (2017), ours average 0.3 eV too wide for 32 semiconductors (at worst 1.0), and too narrow for five wide-gap oxides (0.5), seven wide-gap halides (1.0), and copper(I) oxide and halides (0.9). Quantum ESPRESSO's atomic code gives that change in the potential, and VASP the levels. Our own scripts trim the change, add it to the PAW data, choose the shells and radii, and find the band edges.", "caveats": ["Its base functional and its rule for d shells were kept here partly because the alternatives overshot measured gaps further, and this crystal may have been among those compared."]}, "values": {"band_gap_in_PBEsol-1/2_in_eV": 2.29, "excess_of_the_least_direct_gap_over_the_band_gap_in_PBEsol-1/2_in_eV": 0}, "structure": {"origin_choice": 2, "cell": {"a": 10.774}, "sites": [["Cd", "8a", 0.125, 0.125, 0.125], ["Sc", "16d", 0.5, 0.5, 0.5], ["S", "32e", 0.2603, 0.2603, 0.2603]], "relaxed_in": "r²SCAN", "starting_structure": "a calculated one from the Materials Project"}, "notes_on_the_results": {"notes": ["Band gap in PBEsol-1/2, by VASP, on the structure that r²SCAN gave: 2.29 eV, direct, at Γ.", "In plain PBEsol, the valence top's projection on the atoms' orbitals is 92% S p. Half an electron was taken from S 3p.", "The radius was scanned on a coarser k-mesh, where plain PBEsol gives a gap of 0.81 eV. With S 3p's potential cut off at 1.57, 1.83 and 2.14 Å, the gap is 2.11, 2.28 and 2.07 eV, so 1.82 Å was taken, at the peak of a curve through those.", "With the correction, the projection is 90% S p at the valence top, and 53% Sc d and 34% Cd s at the conduction bottom.", "Band gap in r²SCAN itself, by our DFT code in the ground state: 1.36 eV, direct, at Γ."]}, "run_times": {"this_calculation": ["VASP, PBEsol-1/2 ground state and band-edge search, with the coarser runs that choose the correction (14 atoms, 3×3×3 k-mesh): 2.3 min on 16 vCPUs (Intel Xeon)."]}}